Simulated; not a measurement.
{"formula": "SrZn3Ti4O12", "space_group": "Im-3", "property": "elastic stiffness", "method": {"name": "r²SCAN, from the stresses under strains of about 1% with the atoms relaxed, at 0 K", "program": "dft", "known_error": "In our tests of r²SCAN on semiconductors and insulators without moments, the bulk modulus was typically 6% from the measured one (167 crystals), and the shear modulus 4%, mostly too high (57)."}, "notes": ["The constants are the independent ones, in Voigt's notation.", "The first three moduli are a polycrystal's, as Hill's means of Reuss's and Voigt's bounds, and they give the sound speeds and the Debye temperature. The hydrostatic bulk modulus is a single crystal's, in the limit of zero pressure. The minimum conductivity is Cahill's estimate of what vibrations alone would carry in the same solid fully disordered, at high temperature, and isn't the crystal's.", "An elastically stable crystal can still have unstable vibrations.", "The remaining notes are on the crystal's structure and ground state.", "The gap in r²SCAN is typically 20 to 30% too narrow, by our tests."], "structure": {"cell": {"a": 7.469}, "sites": [["Sr", "2a", 0, 0, 0], ["Zn", "6b", 0, 0.5, 0.5], ["Ti", "8c", 0.25, 0.25, 0.25], ["O", "24g", 0, 0.1861, 0.3023]], "relaxed_in": "r²SCAN", "starting_structure": "a calculated one from the Open Quantum Materials Database"}, "values": {"bulk_modulus_GPa": 219, "shear_modulus_GPa": 116, "young_modulus_GPa": 297, "poisson_ratio": 0.27, "elastically_stable": true, "elastic_constants_GPa": {"C11": 405, "C12": 125, "C44": 103}, "density_g_per_cm3": 5.32, "hydrostatic_bulk_modulus_GPa": 219, "bulk_modulus_bounds_GPa": [219, 219], "shear_modulus_bounds_GPa": [115, 118], "universal_anisotropy_index": 0.11, "bulk_over_shear_modulus": 1.88, "young_moduli_along_x_y_z_GPa": [346, 346, 346], "linear_compressibilities_along_x_y_z_per_TPa": [1.52, 1.52, 1.52], "longitudinal_sound_speed_km_per_s": 8.39, "transverse_sound_speed_km_per_s": 4.68, "mean_sound_speed_km_per_s": 5.21, "debye_temperature_K": 710, "minimum_lattice_thermal_conductivity_W_per_m_K": 2.1}, "ground_state": {"method": "r²SCAN", "program": "dft", "energy_above_hull_meV_per_atom": 50, "magnetic_order": "none"}, "run_times": {"this_property": ["r²SCAN relaxation in a fixed cell for the elastic constants, 3 runs (20 atoms, 5×5×5 k-mesh): from 5 s (1 step) to 21 s (3 steps) on 16 vCPUs, summing to 36 s."]}}